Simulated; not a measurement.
{"property": "XPS core-level shifts at a defect", "host": "4H-SiC", "formula": "SiC", "space_group": "P6_3mc", "defect": "P on a site of Si next to an interstitial O", "symbol": "P_Si–O_i(-1)", "charge": -1, "series": ["Core-level shifts of P in 4H-SiC", "Core-level shifts of O in 4H-SiC", "Core-level shifts of the host's atoms around a guest on a site of Si next to an interstitial O in 4H-SiC"], "method": "Every value is calculated by DFT, and not measured, in the plane-wave PAW program VASP 6.6.1. The cell has 160 sites, on a lattice from r²SCAN in our DFT code, with one mean-value k-point, a cutoff of 410 eV and the PAW files C, O, P_GW and Si_GW. The start is the lowest state of this charge in an earlier search of many sites, shapes and spins, in r²SCAN and HSE06. Its relaxation is in the meta-GGA r²SCAN, as a closed shell. That state's bonds, charges and core levels are used to choose at most three atoms, within 5.5 Å of the defect. On that structure, r²SCAN, the screened hybrid HSE06 and the GGA PBEsol give each one's binding energy as the difference of two total energies (ΔSCF), without and with a whole core hole. Its electron leaves the cell, the valence electrons relax, and the atoms and the other core electrons are held. The hole has no spin, and there is no spin–orbit coupling. Such an energy holds a constant of the PAW file, so only its shift is given, from a reference in the same supercell. Our own code aligns each cell with the perfect one by its far atoms' core levels, and takes out the potential of a charged defect's images, as Kumagai and Oba's point charges (Phys. Rev. B 89, 195205) in the crystal's calculated static permittivity. Bader charges are from critic2, with the smooth valence density summed in the whole density's basins, so they can differ from all-electron ones. The warm-ups start from neutral atoms' density, which in a charged cell draws a harmless warning from VASP's mixer (BRMIX).", "definitions": "A positive shift is to a higher binding energy. It's that between two peaks of one sample, with one Fermi level, in the limit of few defects. A defect that moves the Fermi level also moves all the peaks together, which isn't counted. A charged defect's own potential is counted, with no screening by free carriers or by a nearby defect of the other sign. The initial-state part is from the Kohn–Sham core level in the ground state, and the screening part is the rest, which is negative where the electrons screen the hole better than at the reference. The final state is the one that an SCF with a closed shell reached, and there are no satellites, widths or intensities. Few atoms lie beside a dilute defect, so a shift doesn't show that its peak could be seen. A small v is a vacancy.", "lab_check": "This method missed its lab check, whose mark was a mean miss of 25%. On 36 shifts of a host's atom with one or two known bonds changed, r²SCAN's mean miss was 0.63 eV, or 56% of the measured shifts' mean size (59% in HSE06 and 52% in PBEsol). Of the 34 that were measured at 0.3 eV or more, it gave 33 the right sign and 1 almost no shift, but it gave the smaller shift of Si–H in silicon the wrong sign. All are lines of O, C, Si, Ge or As, so no metal's line was checked, and none was measured at a lone defect in a bulk crystal. They are of the same bond at a surface, at an interface or in a film, where its strain, screening and charge differ. Our shift was too large in 13 of the 14 where our defect was charged (mostly O–H), and too small in 15 of the 22 where it was neutral. On 6 shifts between two forms of a guest, mostly in heavily doped or implanted samples, r²SCAN's mean miss was 2.55 eV (89%), with every sign right. Most of that miss is from two shifts in SiO₂ between forms of opposite charge, which it made about 2.5 times too large.", "known_error": "In our tests in r²SCAN, a cell about twice as large moved 35 shifts at 16 charged defects by a mean 0.02 eV (1.5% of their mean size) and at most 0.08, and 12 shifts at 6 neutral ones by a mean 0.04 eV (6%) and at most 0.15, at a deep defect in silicon. A cutoff of 600 eV with harder PAW files for the light elements moved 20 shifts by a mean 0.01 eV (0.7%). Like atoms' core levels in the perfect cells differ by up to 0.04 eV, and mostly by under 0.01, so a shift of under 0.1 eV means little. Searching 61 defects again, with three times the random moves, found a lower state at 7 of their 183 stable charges (4%).", "notes": ["In our tests on a few gas molecules, the frozen core of this PAW file for P made P 2p shifts about 8% larger than all-electron ΔSCF's in PySCF."], "lines": [{"line": "P 2p", "atom": "P1", "which": "the defect's own P", "neighbours_in_r²SCAN": "1 O at 1.77 Å and 4 C at 1.88 to 1.92 Å", "Bader_charge_in_r²SCAN_e": 2.13, "against": "the line of P_Si(+1) in the same crystal", "shift_eV": {"r²SCAN": -0.94, "HSE06": -0.94, "PBEsol": -0.91}, "agreement_between_methods": "The three methods agree on the sign. They span 0.03 eV, or 3% of their mean size.", "parts_in_r²SCAN_eV": {"initial_state": -0.84, "screening": -0.1}, "alignment_and_images_included_in_r²SCAN_eV": -0.62, "reference_sites_in_r²SCAN": [{"neighbours": "4 C at 1.82 Å", "Bader_charge_e": 2.33}]}, {"line": "O 1s", "atom": "O2", "which": "the defect's own O", "neighbours_in_r²SCAN": "1 P at 1.77 Å, 3 Si at 1.78 to 1.80 Å and 5 C at 2.27 to 2.32 Å", "Bader_charge_in_r²SCAN_e": -1.7, "against": "the line of O_C(+2) in the same crystal", "shift_eV": {"r²SCAN": -3.95, "HSE06": -4.01, "PBEsol": -3.67}, "agreement_between_methods": "The three methods agree on the sign. They span 0.34 eV, or 9% of their mean size.", "parts_in_r²SCAN_eV": {"initial_state": -4.68, "screening": 0.73}, "alignment_and_images_included_in_r²SCAN_eV": -0.95, "reference_sites_in_r²SCAN": [{"neighbours": "4 Si at 2.00 to 2.02 Å", "Bader_charge_e": -1.66}]}, {"line": "C 1s", "atom": "C7", "which": "the C whose bonds the defect changes most, or one of several such, which is on or near a site of its own, 1.9 Å from the nearest part of the defect", "neighbours_in_r²SCAN": "3 Si at 1.86 to 1.98 Å, 1 P at 1.88 Å and 1 O at 2.28 Å", "Bader_charge_in_r²SCAN_e": -2.36, "against": "the line of C on the same kind of site in the perfect crystal", "shift_eV": {"r²SCAN": -0.23, "HSE06": -0.22, "PBEsol": -0.21}, "shift_from_the_mean_line_of_all_its_sites_eV": {"r²SCAN": -0.25, "HSE06": -0.24, "PBEsol": -0.24}, "agreement_between_methods": "The three methods agree on the sign. They span 0.02 eV, or 9% of their mean size.", "parts_in_r²SCAN_eV": {"initial_state": -0.13, "screening": -0.1}, "alignment_and_images_included_in_r²SCAN_eV": -0.28, "reference_sites_in_r²SCAN": [{"is_this_atom's": true, "share": 0.5, "neighbours": "4 Si at 1.88 to 1.90 Å", "Bader_charge_e": -2.73, "shift_from_the_mean_eV": -0.03}, {"share": 0.5, "neighbours": "4 Si at 1.89 Å", "Bader_charge_e": -2.73, "shift_from_the_mean_eV": 0.03}]}], "structure_in_r²SCAN": {"shape": "One P lies on a 4-fold site of Si, with 1 O at 1.77 Å and 4 C at 1.88 to 1.92 Å. One O lies between the sites, with 1 P at 1.77 Å, 3 Si at 1.78 to 1.80 Å and 6 C at 2.27 to 2.33 Å. Those two atoms are 1.77 Å apart. The site of Si that holds P is of kind 1 of 2, which has 4 C at 1.88 to 1.89 Å in the perfect crystal.", "largest_force_eV_per_Å": 0.02, "triplet_above_the_closed_shell_at_this_structure_and_k_point_eV": 2.95, "nearest_and_most_shifted_atoms": {"columns": "atom, x, y and z (Å from the defect's middle), Bader charge (e), and initial-state shift (eV; C 1s, O 1s, P 2p and Si 2p) from its own site in the perfect crystal, or for one of the defect's own atoms from its reference", "rows": ["P1 0.001 -0.832 -0.305 +2.13 -0.84", "O2 0.000 0.833 0.305 -1.70 -4.68", "Si3 -0.001 0.861 2.088 +2.77 -0.28", "Si4 1.456 1.702 -0.302 +2.77 -0.26", "Si5 -1.458 1.704 -0.305 +2.77 -0.25", "C6 1.578 -0.129 -1.034 -2.39 -0.15", "C7 -1.580 -0.130 -1.036 -2.36 -0.13", "C8 -0.001 -1.051 1.569 -2.38 -0.20", "C9 0.002 -2.640 -0.944 -2.45 +0.11", "C10 -1.636 1.796 1.624 -2.71 -0.99", "C11 1.636 1.797 1.629 -2.70 -0.98", "C12 0.003 2.726 -1.048 -2.70 -0.98", "Si13 3.095 -0.957 -0.353 +2.75 -0.35", "Si14 -3.098 -0.959 -0.355 +2.75 -0.34", "Si15 -1.555 -1.852 2.178 +2.74 -0.38", "Si16 1.552 -1.852 2.184 +2.74 -0.37", "Si17 -3.099 0.857 2.186 +2.75 -0.51", "Si18 -1.559 3.529 2.193 +2.75 -0.54", "Si19 1.558 3.532 2.195 +2.74 -0.53", "Si20 0.002 4.422 -0.361 +2.75 -0.53", "C21 0.001 0.844 4.051 -2.72 -0.55"]}, "references": {"O_C(+2)": "One O lies on a 4-fold site of C, with 4 Si at 2.00 to 2.02 Å. The site of C that holds O is of kind 1 of 2, which has 4 Si at 1.88 to 1.90 Å in the perfect crystal.", "P_Si(+1)": "One P lies on a 4-fold site of Si, with 4 C at 1.82 Å. The site of Si that holds P is of kind 1 of 2, which has 4 C at 1.88 to 1.89 Å in the perfect crystal."}, "primitive_cell_Å": ["3.0779 0.0000 0.0000", "-1.5390 2.6655 0.0000", "0.0000 0.0000 10.0772"], "supercell_matrix": [[0, 4, 0], [2, -1, -1], [-5, -2, 0]], "nearest_image_Å": 12.3}, "run_times": ["r²SCAN relaxation in VASP, with core levels and a triplet's single point, 3 runs (160 to 161 atoms): 224 to 726 s each on 16 vCPUs (AMD EPYC, Intel Xeon).", "r²SCAN relaxation of the perfect cell in VASP, with core levels and Bader charges (160 atoms): 369 s on 16 vCPUs (AMD EPYC).", "r²SCAN single point in VASP, and its Bader charges in critic2, 4 runs (160 to 161 atoms): 221 to 310 s each on 16 vCPUs (AMD EPYC).", "r²SCAN single points without a core hole and with each, in VASP, from a semilocal warm-up, 4 runs (160 to 161 atoms): 296 to 752 s each on 16 vCPUs (AMD EPYC).", "HSE06 single point without a core hole, in VASP, from a semilocal warm-up, 4 runs (160 to 161 atoms): 491 to 713 s each on 16 vCPUs (AMD EPYC).", "HSE06 single point with a core hole, in VASP, from a semilocal warm-up, 7 runs (160 to 161 atoms): 463 to 757 s each on 16 vCPUs (AMD EPYC).", "PBEsol single points without a core hole and with each, in VASP, from a semilocal warm-up, 4 runs (160 to 161 atoms): 113 to 698 s each on 16 vCPUs (AMD EPYC).", "PBEsol single point without a core hole, in VASP, from a semilocal warm-up (160 atoms): 72 s on 16 vCPUs (AMD EPYC)."]}